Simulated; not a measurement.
{"formula": "Ag2MgSnTe4", "space_group": "I-4", "property": "surface energy and band edges", "of": {"face": "(0 0 1)", "terminations": ["2 Te, with AgMg at 1.58 Å beneath it as cut", "AgSn, with 2 Te at 1.60 Å beneath it as cut"]}, "method": {"name": "r²SCAN+rVV10 on a slab", "program": "dft"}, "notes": ["The cut breaks 4.8 Ag–Te (2.79 Å) and 4.8 Sn–Te (2.78 Å) bonds per nm², for the two new faces together.", "The slab's two sides differ, so its energy and stress are their means, and any pair of numbers is in the order of the terminations.", "The slab is bare and stoichiometric. A learned potential (PET-OMat) chose its cut.", "The values leave out spin–orbit coupling.", "The remaining notes are on the crystal's structure and ground state.", "r²SCAN+rVV10 puts Cu's and Ag's filled d levels too high, so such a compound's gap is typically 0.6 to 1.1 eV too narrow, and can close.", "With spin–orbit coupling a gap in r²SCAN+rVV10 is usually too narrow, so it needn't be nearer the real one than the gap without."], "caution": "Some of these results are doubtful; see the notes after them.", "structure": {"cell": {"a": 6.453, "c": 12.691}, "sites": [["Ag", "2a", 0, 0, 0], ["Ag", "2c", 0, 0.5, 0.25], ["Mg", "2b", 0, 0, 0.5], ["Sn", "2d", 0, 0.5, 0.75], ["Te", "8g", 0.2481, 0.2499, 0.8759]], "relaxed_in": "r²SCAN+rVV10", "starting_structure": "a calculated one from the Alexandria database", "slab": {"atoms": 48, "thickness_A": 19.0, "surface_cell": {"a": 6.45, "b": 12.91, "gamma": 90.0}}}, "values": {"mean_surface_energy_J_per_m2": null, "ionisation_energy_eV": null, "electron_affinity_eV": null}, "ground_state": {"method": "r²SCAN+rVV10", "program": "dft", "energy_above_hull_meV_per_atom": 35, "magnetic_order": "none"}, "notes_on_the_results": {"notes": ["As cut, the slab seems to have an electric field inside, from a polar cut or from charge that passes between its sides, and it wasn't relaxed. Another termination of this face needn't have one. Such a field tilts a slab's levels, and makes its energy depend on its thickness. So its figures are unreliable, and none is given as a value."], "on_the_method": {"known_error": "None applies, since it gives no value."}}, "run_times": {"this_property": ["The learned potential PET-OMat, first guess at the structure, which DFT may not use (8 atoms): 8 s on 4 vCPUs (AMD EPYC).", "The learned potential PET-OMat, screening and relaxations of candidate slabs, 5 runs (at most 128 atoms): from 32 s (1 face) to 4.8 min (14 faces) on 16 vCPUs, summing to 8.6 min.", "r²SCAN+rVV10 single point, 36 runs: from 21 s (24 atoms, 9 k-points, cell with vacuum) to 6.3 min (80 atoms, 25 k-points, cell with vacuum) on 16 vCPUs (AMD EPYC), summing to 61 min.", "r²SCAN+rVV10 single point, 4 runs (8 atoms): from 28 s (128 k-points) to 36 s (120 k-points) on 4 vCPUs (AMD EPYC), summing to 2.1 min.", "r²SCAN+rVV10 relaxation in a fixed cell, 5 runs (cell with vacuum): from 46 s (24 atoms, 8 k-points, 6 steps) to 3.0 min (40 atoms, 25 k-points, 6 steps) on 16 vCPUs (AMD EPYC), summing to 7.5 min.", "HSE06 single point with band energies (8 atoms, 75 k-points, bands at 2 k-points): 39 s on 16 vCPUs (AMD EPYC).", "HSE06 single point, 3 runs: from 71 s (8 atoms, 75 k-points) to 15 min (24 atoms, 9 k-points, cell with vacuum) on 16 vCPUs (AMD EPYC), summing to 31 min.", "r²SCAN+rVV10 single point with band energies (8 atoms, 75 k-points, bands at 1 k-point): 15 s on 4 vCPUs (AMD EPYC).", "r²SCAN+rVV10 single point with band energies (40 atoms, 15 k-points, bands at 17 k-points, cell with vacuum): 1.9 min on 16 vCPUs (AMD EPYC).", "Together these used 30 vCPU-hours.", "These runs were for 9 cuts of its faces together."]}}